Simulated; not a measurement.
{"formula": "InSbSe3", "space_group": "Cmc2_1", "property": "Seebeck coefficient against doping and temperature", "of": {"carriers": "holes"}, "method": {"name": "Boltzmann equation at a constant relaxation time, on r²SCAN's bands with spin–orbit coupling and without rVV10", "program": "The DFT code and BoltzTraP2 26.3.1", "known_error": "In our tests on 18 doped crystals with gaps under 1 eV in r²SCAN, it missed 76 measured coefficients by 24 μV/K in the median, and nine in ten by under 100. Our checks add no k-points between the lines that a note describes, so a value can occasionally be off by several times what they show, above all where many bands cross near an edge, as in a supercell."}, "notes": ["The undoped values hang on the gap, and the coefficient above all on the assumption that electrons and holes have the same relaxation time. At 300 K they hold only for a perfect crystal, since a real one's defects can outnumber so few carriers.", "Each mass is that of one parabolic band with as many holes and the same conductivity or Seebeck coefficient. Those are of the holes alone, and count the undoped crystal's own among them.", "The values without an axis are for grains of all orientations side by side.", "While one sign of carrier conducts, the coefficient depends on how the relaxation time changes with energy, and not on its length. The second set of values has scattering in proportion to the density of states, which in doped crystals missed measurements by more, nearly always falling short, and sometimes had the wrong sign.", "Doping only moves the Fermi level in the static crystal's bands, which is crude at 10²¹ per cm³. Phonon drag and polarons are left out, and whether the crystal can be so doped or so heated isn't calculated."], "caution": "Some of these results are doubtful; see the notes after them.", "structure": {"cell": {"a": 3.953, "b": 19.818, "c": 6.822}, "sites": [["In", "4a", 0, 0.1587, 0], ["Sb", "4a", 0, 0.3515, 0.0042], ["Se", "4a", 0, 0.0749, 0.6716], ["Se", "4a", 0, 0.2541, 0.3499], ["Se", "4a", 0, 0.4169, 0.6603]], "relaxed_in": "r²SCAN+rVV10", "starting_structure": "a calculated one from the Alexandria database"}, "values": {"net_doping_per_cm3": [1e+18, 1e+19, 1e+20, 1e+21], "seebeck_coefficient_microvolt_per_K": {"300 K": [434, 248, 120, 46], "600 K": [280, 380, 214, 79], "900 K": [-4, 245, 266, 102]}, "seebeck_coefficient_with_scattering_by_density_of_states_microvolt_per_K": {"300 K": [351, 163, 35, 26], "600 K": [-25, 252, 102, 42], "900 K": [-173, -11, 153, 60]}, "seebeck_coefficient_by_axis_microvolt_per_K": {"a": {"300 K": [446, 261, 136, 50], "600 K": [327, 404, 233, 82], "900 K": [51, 289, 280, 104]}, "b": {"300 K": [422, 235, 101, 19], "600 K": [32, 339, 179, 43], "900 K": [-203, 30, 220, 69]}, "c": {"300 K": [424, 237, 104, 43], "600 K": [302, 357, 191, 78], "900 K": [1, 239, 250, 106]}}, "conductivity_over_relaxation_time_1e18_per_ohm_m_s": {"300 K": [0.062, 0.61, 5.4, 39], "600 K": [0.088, 0.52, 4.8, 36], "900 K": [0.55, 0.68, 4.2, 33]}, "conductivity_over_relaxation_time_by_axis_1e18_per_ohm_m_s": {"a": {"300 K": [0.085, 0.85, 8.4, 79], "600 K": [0.14, 0.83, 8.2, 73], "900 K": [0.87, 1.1, 7.6, 66]}, "b": {"300 K": [0.02, 0.2, 1.6, 6.8], "600 K": [0.034, 0.14, 1.2, 6.0], "900 K": [0.25, 0.22, 0.93, 5.2]}, "c": {"300 K": [0.08, 0.78, 6.2, 31], "600 K": [0.094, 0.58, 5.0, 30], "900 K": [0.54, 0.67, 4.1, 29]}}, "undoped_seebeck_coefficient_microvolt_per_K": {"300 K": -138, "600 K": -54, "900 K": -39}, "undoped_seebeck_coefficient_with_scattering_by_density_of_states_microvolt_per_K": {"300 K": -445, "600 K": -251, "900 K": -184}, "undoped_seebeck_coefficient_by_axis_microvolt_per_K": {"a": {"300 K": -121, "600 K": -5, "900 K": 14}, "b": {"300 K": -470, "600 K": -262, "900 K": -223}, "c": {"300 K": null, "600 K": -11, "900 K": -34}}, "undoped_conductivity_over_relaxation_time_1e18_per_ohm_m_s": {"300 K": 0.00055, "600 K": 0.077, "900 K": 0.56}, "undoped_conductivity_over_relaxation_time_by_axis_1e18_per_ohm_m_s": {"a": {"300 K": 0.00074, "600 K": 0.11, "900 K": 0.87}, "b": {"300 K": 0.00037, "600 K": 0.042, "900 K": 0.27}, "c": {"300 K": 0.00055, "600 K": 0.077, "900 K": 0.54}}, "undoped_carriers_of_each_sign_per_cm3": {"300 K": 3500000000000000.0, "600 K": 6e+17, "900 K": 5.2e+18}, "fermi_level_below_the_valence_band_top_eV": {"300 K": [-0.06, 0.01, 0.11, 0.29], "600 K": [-0.18, -0.07, 0.06, 0.28], "900 K": [-0.23, -0.17, 0.0, 0.26]}, "conductivity_mass_in_electron_masses": {"300 K": [0.46, 0.46, 0.52, 0.73], "600 K": [0.54, 0.55, 0.59, 0.78], "900 K": [0.64, 0.65, 0.67, 0.85]}, "seebeck_mass_in_electron_masses": {"300 K": [0.63, 0.67, 0.98, 1.6], "600 K": [0.99, 1.0, 1.2, 1.4], "900 K": [null, 1.2, 1.2, 1.2]}, "highest_power_factor_over_relaxation_time_1e10_W_per_m_K2_s": {"300 K": 11, "600 K": 29, "900 K": 43}, "doping_at_that_power_factor_per_cm3": {"300 K": 5e+20, "600 K": 4e+20, "900 K": 4e+20}, "seebeck_coefficient_at_that_power_factor_microvolt_per_K": {"300 K": 74, "600 K": 128, "900 K": 160}, "with_a_coefficient_of_at_least_100_microvolt_per_K": {"highest_power_factor_over_relaxation_time_1e10_W_per_m_K2_s": {"300 K": 9.3}, "doping_at_that_power_factor_per_cm3": {"300 K": 2e+20}, "seebeck_coefficient_at_that_power_factor_microvolt_per_K": {"300 K": 100}}, "gap_of_these_bands_eV": 0.39}, "ground_state": {"method": "r²SCAN+rVV10", "program": "dft", "energy_above_hull_meV_per_atom": 22, "magnetic_order": "none"}, "notes_on_the_results": {"notes": ["The undoped crystal's own electrons and holes change the coefficient by 10 μV/K or more up to 10¹⁸ per cm³ at 600 K and up to 10¹⁹ at 900 K, and the second set's often at heavier doping and lower temperature too. Those values, of which some even have their sign reversed, hang on the gap, and on giving electrons and holes the same relaxation time. r²SCAN usually makes a gap too narrow. HSE06 gives these bands a gap of 0.58 eV.", "The bands have a gap of 0.39 eV, against a gap of 0.47 eV without spin–orbit coupling.", "Within 0.3 eV of their top, the valence bands have maxima at a point near k = (0.2, 0.99, 0) (2 valleys, in one spin–orbit branch) and at a point near k = (0.19, 1, 0) (2 valleys, in one spin–orbit branch, 0.07 eV lower). Here k is in the reciprocal axes of the conventional cell. Valleys with a barrier of under 15 meV between them count as one. Where the coupling parts the spins, a valley that is named for a point may lie beside it. Where two bands cross, the interpolation can make the crossing look like a valley.", "The sums count the calculated bands' states within 1.2 eV of the band edges, with BoltzTraP2's limit on the Fermi function's argument (fd._FD_XMAX) set to 60. For the second set, our script finds the mean squared velocity at each energy in bins of 0.005 meV, on up to eight randomly shifted k-meshes.", "BoltzTraP2 interpolated the bands from 1,467 k-points that symmetry leaves distinct, and misses further points near the edges by about 1 meV. The crystal's lattice planes lie up to 9.9 Å apart, so each k-point near a band edge was put on a line of 16 across the zone, at right angles to those planes. As a check, the sums were repeated with lines of half as many, and with a Fourier series that is smoother from one line to the next, each time with other random shifts. That changes the given tables of Seebeck coefficients and conductivities by 4% or less, with a coefficient's size taken as at least 86 μV/K and at most 500. Any that it changes by over 5%, or doesn't give, is null, as is an axis's coefficient wherever its conductivity is. So is any mass or power factor that rests on one, or itself changes by over 10%, or whose best doping isn't settled. A Seebeck mass is also null where the coefficient is under 10 μV/K in size.", "The highest power factor is sought among the dopings of 10¹⁷ to 10²¹ per cm³ that give the coefficient the carriers' own sign, and leave the Fermi level within 0.5 eV of the gap. At 300 K its coefficient is under 100 μV/K in size, so the carriers' own conduction of heat would leave a poor thermoelectric.", "The remaining notes are on the crystal's structure and ground state.", "The crystal lies 22 meV per atom above another structure of this formula, one from the Materials Project in space group Pnma.", "In r²SCAN+rVV10, a gap as narrow as this crystal's is often half the real one, or less."]}, "run_times": {"this_property": ["r²SCAN single point, 2 runs (10 atoms): 13 s (36 k-points) and 55 s (144 k-points) on 4 vCPUs (Intel Xeon).", "r²SCAN single point with band energies (10 atoms, 135 k-points, bands at 97 k-points): 15 s on 16 vCPUs (AMD EPYC).", "r²SCAN single point with band energies, 2 runs (10 atoms, 135 k-points): 17 s (bands at 7 k-points) and 68 s (bands at 31 k-points) on 4 vCPUs.", "r²SCAN+SOC single point with band energies, 5 runs (10 atoms, 120 k-points): from 24 s (bands at 14 k-points) to 85 s (bands at 171 k-points) on 16 vCPUs (AMD EPYC), summing to 4.9 min.", "r²SCAN+SOC single point with band energies, 5 runs (10 atoms, 120 k-points): from 97 s to 4.2 min (both of those: bands at 205 k-points) on 16 vCPUs (Intel Xeon), summing to 16 min.", "BoltzTraP2, band interpolation and Boltzmann transport, 3 runs (10 atoms, 10 bands): from 35 s to 58 s (both of those: 1,467 irreducible k-points) on 4 vCPUs (AMD EPYC), summing to 2.2 min.", "BoltzTraP2, band interpolation and search for valleys (10 atoms, 10 bands, 447 irreducible k-points): 10 s on 4 vCPUs (AMD EPYC).", "Together these used 6.0 vCPU-hours."]}}